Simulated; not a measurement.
{"formula": "Ag5BiSe5", "space_group": "C2/m", "property": "plasma frequency and Fermi velocity", "method": {"name": "r²SCAN", "program": "The DFT code and BoltzTraP2 26.3.1", "known_error": "In our tests on 28 metals, its plasma frequencies missed the measured ones by 13% in the median and were mostly too high, most of all in the magnets Fe and FeSn, at 1.7 and 2.6 times the measured."}, "notes": ["BoltzTraP2 interpolated the bands from 1690 irreducible k-points. The sums over the Fermi surface are at 300 K, without spin–orbit coupling. The plasma frequency is Drude's, unscreened. All electrons are taken to have one mean free path λ, which isn't calculated. Correlations that make electrons heavier are left out."], "values": {"plasma_frequency_eV": 3.16, "rms_fermi_velocity_1e5_m_per_s": 4.89, "resistivity_times_mean_free_path_1e-16_ohm_m2": 25.2, "lowest_plasma_frequency_eV": 2.5, "highest_plasma_frequency_eV": 3.88, "resistivity_times_mean_free_path_along_best_axis_1e-16_ohm_m2": 16.4, "resistivity_times_mean_free_path_along_worst_axis_1e-16_ohm_m2": 39.5}, "structure": {"cell": {"a": 12.384, "b": 5.533, "c": 7.917, "beta": 108.3}, "sites": [["Ag", "2a", 0, 0, 0], ["Ag", "4i", 0.3347, 0, 0.6757], ["Ag", "4i", 0.347, 0, 0.1613], ["Bi", "2c", 0, 0, 0.5], ["Se", "2d", 0, 0.5, 0.5], ["Se", "4i", 0.1591, 0, 0.3031], ["Se", "4i", 0.175, 0, 0.8449]], "relaxed_in": "r²SCAN", "starting_structure": "a calculated one from the Alexandria database"}, "ground_state": {"method": "r²SCAN", "program": "dft", "energy_above_hull_meV_per_atom": 82, "magnetic_order": "none"}, "notes_on_the_results": {"notes": ["The plasma frequency is 3.88 eV along b, 2.96 at 17° from [10−1] and 2.50 at 9° from [101], with a root mean square of 3.16. On their own k-mesh, these sums have 0.38 states per eV and atom at the Fermi level.", "The resistivity times λ is 16.4 × 10⁻¹⁶ Ω m² along b, 30.5 at 20° from c and 39.5 along [101], with a harmonic mean of 25.2."]}, "run_times": {"this_property": ["r²SCAN single point with band energies, 8 runs (11 atoms, 200 k-points): from 14 s (bands at 86 k-points) to 46 s (bands at 845 k-points) on 16 vCPUs (AMD EPYC), summing to 4.2 min.", "BoltzTraP2, band interpolation and Boltzmann transport, 4 runs (11 atoms, 4 bands): from 3 s (86 irreducible k-points) to 12 s (1,690 irreducible k-points) on 4 vCPUs (AMD EPYC), summing to 21 s.", "Together these used 68 vCPU-minutes."]}}